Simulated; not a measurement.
{"subject": "A step of wet etching: the Si–O bond of Si(CF₃)(OH)₂–OSiH₃, attacked in water by OH⁻, with 3 further water molecules", "context": "The cluster is a free molecule that stands for one site of a low-k film or a silane's monolayer, with no lattice to hold it. The etchant is met in TMAH, KOH and ammonia baths. Clusters and etchants are crossed systematically, so this needn't be a workable etch, and one step's rate isn't a film's etch rate.", "cluster_smiles": "O[Si:1](O)(C(F)(F)F)[O:2][SiH3]", "etchant_smiles": "[OH-:3]", "numbered_atoms": "1 is the centre, 2 leaves it, and 3 or an atom like it attacks. Protons on N, O, S and halogens are free to move, so the names are of the starting forms.", "total_charge": -1, "method": {"search": "A learned potential (OrbMol-v2), with a correction for the solvent that we fitted to DFT, searched at random for the complexes, intermediates and saddles, with protons passing directly or by way of the other molecules. It kept only paths on which the named etchant breaks the named bond, though a water may bind the centre too, and which leave the cluster's other bonds whole. So an attack by another of the molecules, on another bond or on a capping group may be faster. Most of that search ran on a quicker network that we taught to copy the potential, which then refined the lowest. All structures are closed shells, so no path by way of radicals, or of the solid's own electrons and holes, was searched.", "structures_and_vibrations": "B3LYP-D4 in PySCF, in a C-PCM continuum of water with SMD's radii (but at least 2 Å for metals), then converged the lowest candidates, followed each saddle downhill to both its ends by relaxations in short steps, and gave the vibrations, by differences of its forces. Its basis is def2-SVP on H to F, and def2-TZVP on heavier atoms without the main groups' f functions, with diffuse functions on N, chalcogens and halogens. Every structure, vibration and energy here is from DFT or beyond. ", "energies": "Final energies are single points by PySCF, in the def2-TZVPD basis with density fitting, in SMD's continuum of water at 25 °C, with SMD18's radii for Br and I and at least 2 Å for each metal. Elements past Kr have def2's scalar-relativistic core potentials, and there is no other relativity, no spin–orbit coupling and no counterpoise correction. The second continuum is C-PCM, with 1.2 times the van der Waals radii (1.32 Å for H, and at least 2.4 Å for metals) and no surface tensions. The values in a vacuum are on the same structures. There most ions with two or more negative charges don't bind their last electrons, which only the basis holds in. CCSD(T) is a composite estimate of its basis limit in a vacuum, with ωB97M-V's solvation energy added: Hartree–Fock in quadruple zeta, MP2's correlation extrapolated from triple and quadruple zeta (both by PySCF), and Psi4's DLPNO-CCSD(T) less its local MP2 in triple zeta, with its normal cut-offs, but for a tight one on pairs and looser ones on triples. The bases are jun-cc-pV(n+d)Z for H, B to F and Al to Cl, cc-pwCVnZ for the d block, and aug-cc-pwCVnZ less its highest diffuse shell for the heavier p block, with core potentials from Cu on. The d block's outer cores and the heavier p block's d shells are correlated, and other cores are frozen. On 14 small reactions of ours, the local approximation was 0.014 eV (0.6% of their mean size) from canonical CCSD(T) on average, and at most 0.04 eV (3%), and bound every complex a little too weakly.", "charges_and_bond_orders": "Charges, Wiberg's bond orders (both in intrinsic atomic orbitals) and frontier levels are ωB97M-V's in SMD. Atoms are numbered by their lines in that point's own structure, and angles are in degrees.", "free_energies": "A free energy adds to each method's energy the zero-point and thermal terms of a rigid rotor and harmonic oscillator, with Grimme's free-rotor entropy for soft modes, at 1 mol/L. Each state is the lowest arrangement that was found for it, with no symmetry number or entropy of conformers, so values are for one bond. Changes of conformer and of hydrogen bonds, the moves of protons away from an intermediate's centre or within the reactants' and products' complexes, and a metal's uptake of water are all taken to be fast.", "barriers_and_rates": "The barrier is the largest rise in free energy along the path, from the separate reactants, their complex, or any intermediate that is reached before that rise's top. B3LYP-D4, with estimated thermal terms, judges which minima off the path are so reached. But where such a minimum seemed deep enough to raise the barrier, and its way in lay within about 30 kJ/mol of that top, ωB97M-V at 25 °C settles it for all methods. Every method's barrier is along the path that is lowest by ωB97M-V, which needn't be its own lowest. Rates are Eyring's, with no tunnelling or recrossing. The continuum is that of pure water at 25 °C at every temperature, which is a rough stand-in for a hot or concentrated bath, and its own entropy is counted in the energy. Bringing molecules together costs a gas's entropy here, so a barrier from the separate reactants probably grows too fast with temperature, by roughly 15 kJ/mol in 100 K, and these rates give no reliable activation energy."}, "known_errors": "These calculations missed their check against measurements, in every method. On 31 measured rates of molecules in water, ωB97M-V's barriers are 13 kJ/mol (17%) off on average, which is over a hundredfold in rate. It orders 49 of 53 clearly different pairs of molecules' rates rightly, but its differences are about as far off as the measured ones are large. Against 19 etch rates of Si, Ge and their compounds, each taken as one site's barrier, it's 27 kJ/mol (30%) off, and orders only 16 of 21 clear pairs rightly, so it doesn't predict selectivities. Its 22 activation energies are 30 kJ/mol (51%) too low on average. No molecule tested an oxidation, fluoride's attack on Si, or any bond of Si or Ge but Si–O, and nothing tested HfO₂, ZrO₂, a low-k film or any III–V compound but AlN. For Si–O bonds, ωB97M-V's barriers are 13 kJ/mol (19%) too high on average for four methylsiloxanes with H₃O⁺ and OH⁻, but 30 (30%) too low against six etch rates of silica. Water's own path also runs in such a bath, so a barrier above water's doesn't mean that this etchant slows the step. In our own tests, three new searches in place of the one, with an earlier and less thorough way of following them up, moved 102 barriers by 4 kJ/mol (6%) on average, 13 of them by over 10, and by at most 26. Converging and vibrating the structures again in a triple-zeta basis on every atom moved 21 smaller cases' barriers by 1.2 kJ/mol (1.4%) on average, and by at most 4. The forces leave out the grid's response. Adding it, on a finer grid, moved 34 structures' free energies by 0.3 kJ/mol on average (0.4% of a typical barrier), and by at most 3.", "separate_reactants": {"about": "The zero of every level is the cluster alone at 1 mol/L, and the etchant together with its waters at 1 mol/L, each in the continuum.", "cluster": {"centre": "Si2", "centre's_charge": 1.84, "centre's_neighbours": [{"atoms": "Si2–O4", "group": "O(Si), which leaves", "length_ang": 1.6, "bond_order": 0.76, "charge": -1.01, "hydrogen_bonds_accepted": 0}, {"atoms": "Si2–O1", "group": "OH", "length_ang": 1.621, "bond_order": 0.77, "charge": -0.91, "hydrogen_bonds_accepted": 0, "angle_from_the_leaving_atom": 110}, {"atoms": "Si2–O3", "group": "OH", "length_ang": 1.622, "bond_order": 0.77, "charge": -0.9, "hydrogen_bonds_accepted": 0, "angle_from_the_leaving_atom": 115}, {"atoms": "Si2–C6", "group": "C(F)(F)(F)", "length_ang": 1.93, "bond_order": 0.66, "charge": 0.55, "angle_from_the_leaving_atom": 106}], "highest_filled_eV": -11.307, "lowest_empty_eV": 0.701, "imaginary_modes_counted_as_real_per_cm": ["12i"]}, "etchant_with_its_waters": {"molecules": "OH⁻ + 3 H₂O", "highest_filled_eV": -9.85}}, "mechanism": "associative: the centre takes a new group, and the bond breaks afterwards", "lowest_path_found": [{"point": "the reactants' complex", "molecules": "Si₂CH₄O₃F₃⁻ + 4 H₂O", "free_energy_at_25_C_kJ_per_mol": {"ωB97M-V": -35.9, "PBE0-D3(BJ)": -34.7, "r²SCAN-D4": -40.1, "LC-ωPBE-D3(BJ)": -27.6, "ωB97M-V in C-PCM": -40.4}, "energy_without_thermal_terms_by_ωB97M-V_kJ_per_mol": -114.0, "centre": "Si2", "centre's_charge": 1.75, "centre's_neighbours": [{"atoms": "Si2–O8", "group": "O(Si), which leaves", "length_ang": 1.638, "bond_order": 0.69, "charge": -1.02, "hydrogen_bonds_accepted": 0}, {"atoms": "Si2–O1", "group": "OH", "length_ang": 1.639, "bond_order": 0.74, "charge": -0.95, "hydrogen_bonds_accepted": 0, "angle_from_the_leaving_atom": 107}, {"atoms": "Si2–O3", "group": "O", "length_ang": 1.574, "bond_order": 1.01, "charge": -1.08, "hydrogen_bonds_accepted": 2, "angle_from_the_leaving_atom": 115}, {"atoms": "Si2–C4", "group": "C(F)(F)(F)", "length_ang": 1.945, "bond_order": 0.63, "charge": 0.54, "angle_from_the_leaving_atom": 102}], "imaginary_modes_counted_as_real_per_cm": ["9i"]}, {"point": "saddle 1", "what": "Between the two ends of its descents, Si2–O10 forms, H14 moves from O12 to O1 and H22 moves from O10 to O12.", "unstable_mode_per_cm": "137i", "that_mode_mostly_changes": ["Si2–O10"], "free_energy_at_25_C_kJ_per_mol": {"ωB97M-V": 12.2, "PBE0-D3(BJ)": 17.7, "r²SCAN-D4": 7.7, "LC-ωPBE-D3(BJ)": 21.6, "ωB97M-V in C-PCM": 0.8}, "energy_without_thermal_terms_by_ωB97M-V_kJ_per_mol": -70.9, "centre": "Si2", "centre's_charge": 1.74, "centre's_neighbours": [{"atoms": "Si2–O8", "group": "O(Si), which leaves", "length_ang": 1.646, "bond_order": 0.68, "charge": -1.02, "hydrogen_bonds_accepted": 0}, {"atoms": "Si2–O1", "group": "OH", "length_ang": 1.632, "bond_order": 0.79, "charge": -0.95, "hydrogen_bonds_accepted": 0, "angle_from_the_leaving_atom": 119}, {"atoms": "Si2–O3", "group": "OH", "length_ang": 1.641, "bond_order": 0.76, "charge": -0.93, "hydrogen_bonds_accepted": 0, "angle_from_the_leaving_atom": 118}, {"atoms": "Si2–C4", "group": "C(F)(F)(F)", "length_ang": 1.96, "bond_order": 0.64, "charge": 0.56, "angle_from_the_leaving_atom": 94}, {"atoms": "Si2–O10", "group": "OH₂", "length_ang": 2.229, "bond_order": 0.24, "charge": -0.75, "hydrogen_bonds_accepted": 0, "angle_from_the_leaving_atom": 84}], "other_changing_bonds": [{"atoms": "O1–H14", "length_ang": 1.021, "bond_order": 0.66}, {"atoms": "O10–H22", "length_ang": 1.035, "bond_order": 0.64}, {"atoms": "O12–H14", "length_ang": 1.563, "bond_order": 0.18}, {"atoms": "O12–H22", "length_ang": 1.513, "bond_order": 0.21}]}, {"point": "intermediate 1", "what": "an adduct", "molecules": "Si₂CH₆O₄F₃⁻ + 3 H₂O", "free_energy_at_25_C_kJ_per_mol": {"ωB97M-V": -50.9, "PBE0-D3(BJ)": -37.1, "r²SCAN-D4": -46.5, "LC-ωPBE-D3(BJ)": -39.9, "ωB97M-V in C-PCM": -51.2}, "energy_without_thermal_terms_by_ωB97M-V_kJ_per_mol": -139.0, "centre": "Si2", "centre's_charge": 1.73, "centre's_neighbours": [{"atoms": "Si2–O8", "group": "O(Si), which leaves", "length_ang": 1.758, "bond_order": 0.53, "charge": -1.02, "hydrogen_bonds_accepted": 1}, {"atoms": "Si2–O1", "group": "OH", "length_ang": 1.696, "bond_order": 0.65, "charge": -0.89, "hydrogen_bonds_accepted": 1, "angle_from_the_leaving_atom": 92}, {"atoms": "Si2–O3", "group": "OH", "length_ang": 1.694, "bond_order": 0.66, "charge": -0.9, "hydrogen_bonds_accepted": 1, "angle_from_the_leaving_atom": 92}, {"atoms": "Si2–C4", "group": "C(F)(F)(F)", "length_ang": 2.016, "bond_order": 0.59, "charge": 0.54, "angle_from_the_leaving_atom": 177}, {"atoms": "Si2–O11", "group": "OH", "length_ang": 1.683, "bond_order": 0.69, "charge": -0.9, "hydrogen_bonds_accepted": 0, "angle_from_the_leaving_atom": 91}]}, {"point": "saddle 2", "what": "Between the two ends of its descents, Si2–O8 breaks.", "unstable_mode_per_cm": "144i", "that_mode_mostly_changes": ["Si2–O8"], "free_energy_at_25_C_kJ_per_mol": {"ωB97M-V": -4.0, "PBE0-D3(BJ)": 4.2, "r²SCAN-D4": -5.7, "LC-ωPBE-D3(BJ)": 5.9, "ωB97M-V in C-PCM": -7.9}, "energy_without_thermal_terms_by_ωB97M-V_kJ_per_mol": -82.9, "centre": "Si2", "centre's_charge": 1.75, "centre's_neighbours": [{"atoms": "Si2–O8", "group": "O(Si), which leaves", "length_ang": 2.41, "bond_order": 0.18, "charge": -1.03, "hydrogen_bonds_accepted": 2}, {"atoms": "Si2–O1", "group": "OH", "length_ang": 1.637, "bond_order": 0.76, "charge": -0.92, "hydrogen_bonds_accepted": 0, "angle_from_the_leaving_atom": 84}, {"atoms": "Si2–O3", "group": "OH", "length_ang": 1.645, "bond_order": 0.74, "charge": -0.9, "hydrogen_bonds_accepted": 0, "angle_from_the_leaving_atom": 80}, {"atoms": "Si2–C4", "group": "C(F)(F)(F)", "length_ang": 1.954, "bond_order": 0.65, "charge": 0.56, "angle_from_the_leaving_atom": 174}, {"atoms": "Si2–O10", "group": "OH", "length_ang": 1.634, "bond_order": 0.75, "charge": -0.93, "hydrogen_bonds_accepted": 0, "angle_from_the_leaving_atom": 86}]}, {"point": "the products' complex", "molecules": "SiCH₂O₃F₃⁻ + SiH₄O + 3 H₂O", "free_energy_at_25_C_kJ_per_mol": {"ωB97M-V": -27.5, "PBE0-D3(BJ)": -28.7, "r²SCAN-D4": -34.8, "LC-ωPBE-D3(BJ)": -20.2, "ωB97M-V in C-PCM": -32.7}, "energy_without_thermal_terms_by_ωB97M-V_kJ_per_mol": -106.8, "centre": "Si2", "centre's_charge": 1.76, "centre's_neighbours": [{"atoms": "Si2–O8", "group": "OH(Si), which leaves", "length_ang": 3.553, "bond_order": 0, "charge": -0.94, "hydrogen_bonds_accepted": 1}, {"atoms": "Si2–O1", "group": "OH", "length_ang": 1.636, "bond_order": 0.75, "charge": -0.94, "hydrogen_bonds_accepted": 0}, {"atoms": "Si2–O3", "group": "OH", "length_ang": 1.638, "bond_order": 0.75, "charge": -0.94, "hydrogen_bonds_accepted": 0}, {"atoms": "Si2–C4", "group": "C(F)(F)(F)", "length_ang": 1.945, "bond_order": 0.61, "charge": 0.53}, {"atoms": "Si2–O10", "group": "O", "length_ang": 1.584, "bond_order": 0.94, "charge": -1.06, "hydrogen_bonds_accepted": 2}]}], "barrier": {"at_25_C_kJ_per_mol": {"ωB97M-V": 48.1, "PBE0-D3(BJ)": 52.4, "r²SCAN-D4": 47.8, "LC-ωPBE-D3(BJ)": 49.1, "ωB97M-V in C-PCM": 43.3}, "range_over_the_methods_kJ_per_mol": 9.1, "that_range_as_percent_of_ωB97M-V's_barrier": 19, "by_ωB97M-V_it_runs": "from the reactants' complex to saddle 1", "its_parts_by_ωB97M-V_kJ_per_mol": {"energy_in_a_vacuum": 39.4, "the_continuum": 3.6, "zero_point_energy": -3.3, "thermal_enthalpy": -5.1, "minus_T_times_entropy": 13.5}, "the_same_rise_by_the_structures'_B3LYP-D4_kJ_per_mol": 62.0}, "rates": [{"celsius": 25, "barrier_by_ωB97M-V_kJ_per_mol": 48.1, "log10_of_the_rate_per_second_with_1_mol_per_L_of_etchant": {"ωB97M-V": 4.4, "PBE0-D3(BJ)": 3.6, "r²SCAN-D4": 4.4, "LC-ωPBE-D3(BJ)": 4.2, "ωB97M-V in C-PCM": 5.2}, "log10_of_the_dilute_rate_constant_from_the_separate_reactants_by_ωB97M-V_L_per_mol_s": "so high that the reactants' meeting would limit it"}, {"celsius": 80, "barrier_by_ωB97M-V_kJ_per_mol": 50.0, "log10_of_the_rate_per_second_with_1_mol_per_L_of_etchant": {"ωB97M-V": 5.5, "PBE0-D3(BJ)": 4.8, "r²SCAN-D4": 5.5, "LC-ωPBE-D3(BJ)": 5.3, "ωB97M-V in C-PCM": 6.5}}], "another_path": {"mechanism": "associative: the centre takes a new group, and the bond breaks afterwards", "points": ["the reactants' complex", {"point": "saddle 3", "what": "Between the two ends of its descents, Si2–O12 forms and H21 moves from O11 to O3.", "unstable_mode_per_cm": "122i", "that_mode_mostly_changes": ["Si2–O12"], "free_energy_at_25_C_kJ_per_mol": {"ωB97M-V": 14.5, "PBE0-D3(BJ)": 20.0, "r²SCAN-D4": 8.4, "LC-ωPBE-D3(BJ)": 22.9, "ωB97M-V in C-PCM": 6.6}, "energy_without_thermal_terms_by_ωB97M-V_kJ_per_mol": -63.8, "note": "By ωB97M-V, with the thermal terms, it lies under a neighbouring minimum, and so is no barrier from that side.", "centre": "Si2", "centre's_charge": 1.74, "centre's_neighbours": [{"atoms": "Si2–O8", "group": "O(Si), which leaves", "length_ang": 1.643, "bond_order": 0.67, "charge": -1.02, "hydrogen_bonds_accepted": 0}, {"atoms": "Si2–O1", "group": "OH", "length_ang": 1.654, "bond_order": 0.72, "charge": -0.91, "hydrogen_bonds_accepted": 0, "angle_from_the_leaving_atom": 117}, {"atoms": "Si2–O3", "group": "OH", "length_ang": 1.611, "bond_order": 0.84, "charge": -0.96, "hydrogen_bonds_accepted": 0, "angle_from_the_leaving_atom": 118}, {"atoms": "Si2–C4", "group": "C(F)(F)(F)", "length_ang": 1.959, "bond_order": 0.64, "charge": 0.56, "angle_from_the_leaving_atom": 96}, {"atoms": "Si2–O12", "group": "OH₂", "length_ang": 2.259, "bond_order": 0.22, "charge": -0.75, "hydrogen_bonds_accepted": 0, "angle_from_the_leaving_atom": 83}], "other_changing_bonds": [{"atoms": "O3–H21", "length_ang": 1.058, "bond_order": 0.59}, {"atoms": "O11–H21", "length_ang": 1.445, "bond_order": 0.25}]}, {"point": "intermediate 2", "what": "an adduct", "molecules": "Si₂CH₇O₄F₃ + OH⁻ + 2 H₂O", "free_energy_at_25_C_kJ_per_mol": {"ωB97M-V": 14.9, "PBE0-D3(BJ)": 20.0, "r²SCAN-D4": 7.7, "LC-ωPBE-D3(BJ)": 22.2, "ωB97M-V in C-PCM": 8.8}, "energy_without_thermal_terms_by_ωB97M-V_kJ_per_mol": -68.5, "centre": "Si2", "centre's_charge": 1.74, "centre's_neighbours": [{"atoms": "Si2–O8", "group": "O(Si), which leaves", "length_ang": 1.658, "bond_order": 0.65, "charge": -1.03, "hydrogen_bonds_accepted": 0}, {"atoms": "Si2–O1", "group": "OH", "length_ang": 1.666, "bond_order": 0.71, "charge": -0.92, "hydrogen_bonds_accepted": 0, "angle_from_the_leaving_atom": 119}, {"atoms": "Si2–O3", "group": "OH", "length_ang": 1.634, "bond_order": 0.79, "charge": -0.96, "hydrogen_bonds_accepted": 0, "angle_from_the_leaving_atom": 118}, {"atoms": "Si2–C4", "group": "C(F)(F)(F)", "length_ang": 1.978, "bond_order": 0.61, "charge": 0.55, "angle_from_the_leaving_atom": 92}, {"atoms": "Si2–O12", "group": "OH₂", "length_ang": 1.997, "bond_order": 0.34, "charge": -0.72, "hydrogen_bonds_accepted": 0, "angle_from_the_leaving_atom": 87}]}, {"point": "saddle 4", "what": "Between the two ends of its descents, H15 moves from O12 to O13 and H24 moves from O13 to O11.", "unstable_mode_per_cm": "949i", "that_mode_mostly_changes": ["O11–H24", "O13–H24"], "free_energy_at_25_C_kJ_per_mol": {"ωB97M-V": 14.0, "PBE0-D3(BJ)": 16.4, "r²SCAN-D4": 1.7, "LC-ωPBE-D3(BJ)": 19.0, "ωB97M-V in C-PCM": 8.5}, "energy_without_thermal_terms_by_ωB97M-V_kJ_per_mol": -62.5, "note": "By ωB97M-V, with the thermal terms, it lies under a neighbouring minimum, and so is no barrier from that side.", "centre": "Si2", "centre's_charge": 1.74, "centre's_neighbours": [{"atoms": "Si2–O8", "group": "O(Si), which leaves", "length_ang": 1.662, "bond_order": 0.65, "charge": -1.03, "hydrogen_bonds_accepted": 0}, {"atoms": "Si2–O1", "group": "OH", "length_ang": 1.671, "bond_order": 0.7, "charge": -0.92, "hydrogen_bonds_accepted": 0, "angle_from_the_leaving_atom": 120}, {"atoms": "Si2–O3", "group": "OH", "length_ang": 1.65, "bond_order": 0.75, "charge": -0.94, "hydrogen_bonds_accepted": 0, "angle_from_the_leaving_atom": 118}, {"atoms": "Si2–C4", "group": "C(F)(F)(F)", "length_ang": 1.984, "bond_order": 0.61, "charge": 0.55, "angle_from_the_leaving_atom": 91}, {"atoms": "Si2–O12", "group": "OH₂", "length_ang": 1.919, "bond_order": 0.4, "charge": -0.74, "hydrogen_bonds_accepted": 0, "angle_from_the_leaving_atom": 89}], "other_changing_bonds": [{"atoms": "O11–H24", "length_ang": 1.228, "bond_order": 0.42}, {"atoms": "O12–H15", "length_ang": 1.06, "bond_order": 0.6}, {"atoms": "O13–H15", "length_ang": 1.457, "bond_order": 0.24}, {"atoms": "O13–H24", "length_ang": 1.2, "bond_order": 0.44}]}, "intermediate 1", "saddle 2", "the products' complex"], "barrier_at_25_C_kJ_per_mol": {"ωB97M-V": 50.8, "PBE0-D3(BJ)": 54.7, "r²SCAN-D4": 48.6, "LC-ωPBE-D3(BJ)": 50.5, "ωB97M-V in C-PCM": 49.3}}, "net_reaction": {"about": "That bond's reaction with the neutral reagent, between separate molecules in the continuum with no explicit water, each at 1 mol/L but for water, which is pure. Against eight measured equilibria, ωB97M-V's net reactions are 28 kJ/mol (109%) too favourable for the four in which HF replaces a borate's OH, and 6 (47%) off on average for the rest.", "smiles": "O + O[Si](O)(O[SiH3])C(F)(F)F >> O[SiH3] + O[Si](O)(O)C(F)(F)F", "free_energy_at_25_C_kJ_per_mol": {"ωB97M-V": 2.9, "PBE0-D3(BJ)": 3.3, "r²SCAN-D4": 2.0, "LC-ωPBE-D3(BJ)": 5.0, "CCSD(T)": 5.6, "ωB97M-V in C-PCM": 3.1}, "energy_without_thermal_terms_by_ωB97M-V_kJ_per_mol": 18.4}, "starts_in_the_search": 9783, "series": ["Si(OH)₂R–OSiH₃, in which what changes is the group R on the centre", "Si(CF₃)(OH)₂–OSiH₃ with each etchant"], "structures_ang": {"the separate cluster": ["O -0.672 -0.363 -1.924", "Si -0.582 0.366 -0.479", "O -1.922 1.242 -0.221", "O -0.262 -0.714 0.657", "Si 0.284 -2.109 1.356", "C 0.923 1.573 -0.490", "F 0.806 2.540 -1.439", "F 1.084 2.221 0.695", "F 2.100 0.939 -0.737", "H -1.003 0.104 -2.707", "H -2.069 1.717 0.612", "H -0.634 -2.454 2.463", "H 0.298 -3.188 0.341", "H 1.651 -1.873 1.873"], "the reactants' complex": ["O -1.165 -0.103 1.120", "Si -0.087 0.914 0.421", "O 0.159 0.752 -1.125", "C 1.572 0.588 1.382", "F 1.990 -0.710 1.313", "F 2.623 1.335 0.930", "F 1.479 0.867 2.719", "O -0.473 2.428 0.913", "Si -1.087 3.398 2.090", "O 0.985 -3.261 -0.687", "O -1.595 -2.327 -0.326", "O -1.637 -0.623 -2.523", "O 1.860 -1.058 -2.031", "H -1.335 -0.967 0.649", "H -2.443 -0.093 -2.606", "H -1.806 4.521 1.444", "H -2.025 2.637 2.952", "H 0.018 3.934 2.921", "H 1.025 -4.013 -1.297", "H -1.725 -1.824 -1.165", "H -0.700 -2.733 -0.432", "H 1.356 -2.494 -1.197", "H -0.989 -0.042 -2.024", "H 1.249 -0.342 -1.680", "H 2.750 -0.787 -1.762"], "saddle 1": ["O -1.239 -1.242 -0.493", "Si 0.382 -1.116 -0.354", "O 1.231 -0.029 -1.243", "C 0.794 -2.630 -1.530", "F 0.313 -2.490 -2.805", "F 0.280 -3.822 -1.089", "F 2.136 -2.863 -1.685", "O 1.118 -1.780 0.959", "Si 1.330 -1.501 2.568", "O -0.057 0.559 1.049", "O 0.882 2.606 -0.686", "O -2.438 0.894 0.283", "O -1.761 3.013 -1.058", "H -1.828 -0.466 -0.189", "H 1.146 0.941 -1.077", "H 2.079 -2.670 3.093", "H 2.134 -0.281 2.814", "H 0.037 -1.410 3.286", "H 0.449 1.366 0.845", "H -0.063 2.840 -0.899", "H 1.436 3.292 -1.086", "H -1.046 0.804 0.869", "H -3.148 0.897 0.941", "H -2.105 2.205 -0.543", "H -2.060 2.883 -1.970"], "intermediate 1": ["O 1.132 0.242 0.833", "Si -0.480 -0.278 0.748", "O -1.501 0.357 -0.446", "C -0.948 1.349 1.844", "F -2.281 1.417 2.189", "F -0.694 2.553 1.238", "F -0.287 1.429 3.050", "O -0.042 -1.644 -0.267", "Si -0.177 -3.266 -0.111", "O 0.984 -0.649 -2.700", "O -1.086 -1.320 1.922", "O 0.032 2.025 -2.208", "O 2.096 2.520 -0.385", "H 1.745 -0.379 0.412", "H -1.649 -0.259 -1.178", "H 0.393 -3.879 -1.340", "H 0.579 -3.789 1.057", "H -1.591 -3.709 0.010", "H 0.707 0.289 -2.633", "H -1.476 -0.944 2.722", "H 1.753 1.763 0.149", "H 0.769 2.320 -1.626", "H -0.594 1.600 -1.587", "H 1.970 3.300 0.176", "H 0.648 -1.050 -1.869"], "saddle 2": ["O 0.926 -1.561 -0.220", "Si 0.468 -0.698 1.092", "O -0.960 -1.033 1.836", "C 1.548 -1.666 2.401", "F 1.417 -1.186 3.677", "F 2.888 -1.615 2.137", "F 1.252 -2.999 2.489", "O -1.063 0.366 -0.435", "Si -1.718 1.821 -0.158", "O 1.116 0.791 1.277", "O -2.562 -1.673 -1.310", "O 2.088 1.929 -0.987", "O 0.587 0.096 -2.395", "H 0.834 -1.154 -1.110", "H -1.735 -0.725 1.341", "H -2.954 2.031 -0.972", "H -0.797 2.948 -0.493", "H -2.115 2.000 1.271", "H 1.434 1.268 0.466", "H -2.010 -0.909 -0.984", "H -2.036 -2.458 -1.098", "H 1.738 2.823 -1.123", "H 1.630 1.375 -1.661", "H -0.184 0.271 -1.763", "H 0.209 -0.043 -3.275"], "the products' complex": ["O 0.841 -2.150 1.678", "Si 0.243 -1.351 0.382", "O 0.058 -2.492 -0.779", "C -1.569 -0.860 0.893", "F -1.608 -0.008 1.962", "F -2.359 -1.917 1.245", "F -2.247 -0.218 -0.107", "O 0.235 1.091 -2.199", "Si -0.906 2.278 -2.120", "O 0.972 -0.012 -0.044", "O 1.833 1.586 1.875", "O 1.607 -0.468 3.657", "O -0.339 -1.394 -3.235", "H 1.119 -1.589 2.451", "H -0.106 -2.160 -1.701", "H -2.238 1.763 -2.530", "H -0.529 3.371 -3.052", "H -1.003 2.822 -0.741", "H 0.551 0.663 -1.309", "H 2.753 1.818 1.682", "H 1.534 1.016 1.103", "H 1.718 0.348 3.103", "H 0.881 -0.263 4.266", "H -1.272 -1.422 -3.494", "H -0.170 -0.452 -2.988"], "saddle 3": ["O -0.026 -0.554 -2.266", "Si -0.785 -0.095 -0.870", "O -0.655 1.396 -0.272", "C -2.510 0.168 -1.760", "F -3.506 0.574 -0.911", "F -2.488 1.110 -2.755", "F -3.001 -0.965 -2.358", "O -1.287 -1.290 0.138", "Si -0.953 -2.815 0.650", "O 2.913 1.540 -0.458", "O 1.115 2.331 1.229", "O 1.238 -0.570 0.017", "O 1.140 0.163 2.641", "H 0.883 -0.878 -2.191", "H 1.199 -0.452 1.001", "H -0.236 -3.574 -0.403", "H -0.126 -2.779 1.880", "H -2.240 -3.486 0.952", "H 2.270 1.994 0.184", "H 0.926 3.234 1.518", "H 0.094 1.786 0.364", "H 2.760 1.962 -1.316", "H 1.912 0.100 -0.267", "H 1.098 1.089 2.225", "H 0.264 0.013 3.027"], "intermediate 2": ["O 0.017 -0.482 -2.284", "Si -0.699 -0.111 -0.826", "O -0.708 1.404 -0.213", "C -2.437 0.149 -1.734", "F -3.460 0.493 -0.885", "F -2.438 1.134 -2.692", "F -2.897 -0.968 -2.388", "O -1.292 -1.340 0.114", "Si -0.950 -2.849 0.659", "O 2.838 1.429 -0.471", "O 1.182 2.371 1.247", "O 1.077 -0.497 0.003", "O 1.103 0.170 2.562", "H 0.935 -0.787 -2.272", "H 1.060 -0.386 1.002", "H -0.230 -3.631 -0.378", "H -0.116 -2.791 1.885", "H -2.231 -3.522 0.979", "H 2.257 1.953 0.187", "H 1.086 3.279 1.564", "H 0.038 1.799 0.370", "H 2.713 1.858 -1.331", "H 1.799 0.139 -0.288", "H 1.112 1.123 2.194", "H 0.242 0.062 2.993"], "saddle 4": ["O -1.631 -1.636 0.354", "Si -0.979 -0.262 -0.338", "O -0.972 1.197 0.431", "C -2.747 0.145 -1.140", "F -2.762 1.287 -1.904", "F -3.221 -0.833 -1.983", "F -3.760 0.329 -0.228", "O -0.277 -0.353 -1.842", "Si 0.787 -1.230 -2.727", "O 2.555 1.163 0.159", "O 0.969 1.797 2.175", "O 0.707 -0.767 0.426", "O 0.850 -0.500 2.913", "H -1.023 -2.234 0.813", "H 0.730 -0.766 1.486", "H 2.182 -0.799 -2.459", "H 0.663 -2.677 -2.418", "H 0.483 -1.009 -4.162", "H 2.064 1.584 0.923", "H 0.894 2.490 2.844", "H -0.253 1.454 1.076", "H 2.401 1.746 -0.599", "H 1.439 -0.132 0.186", "H 0.901 0.674 2.670", "H -0.001 -0.667 3.344"]}, "run_times": ["search by a learned potential (OrbMol-v2) plus a model of solvation (25 atoms): 581 s on 32 vCPUs (Intel Xeon).", "convergence of saddles, with the descents to their ends, by B3LYP-D4 in C-PCM water, in PySCF, 4 runs (25 atoms): 972 to 1,755 s each on 8 vCPUs (AMD EPYC, Intel Xeon).", "relaxation of the lowest candidates by B3LYP-D4 in C-PCM water, in PySCF, 4 runs (25 atoms): 390 to 1,029 s each on 8 vCPUs (AMD EPYC, Intel Xeon).", "vibrations by B3LYP-D4 in C-PCM water, in PySCF, 9 runs (14 to 25 atoms): 152 to 1,218 s each on 16 vCPUs (AMD EPYC, Intel Xeon).", "search by a learned potential (OrbMol-v2) plus a model of solvation, 3 runs (11 to 14 atoms): 41 to 298 s each on 16 vCPUs (AMD EPYC).", "relaxation of the lowest candidates by B3LYP-D4 in C-PCM water, in PySCF, 5 runs (3 to 14 atoms): 17 to 361 s each on 4 vCPUs (AMD EPYC).", "vibrations by B3LYP-D4 in C-PCM water, in PySCF, 4 runs (3 to 11 atoms): 7 to 277 s each on 4 vCPUs (AMD EPYC, Intel Xeon).", "search by a learned potential (OrbMol-v2) plus a model of solvation, 2 runs (3 to 6 atoms): 10 to 18 s each on 4 vCPUs (AMD EPYC).", "def2-TZVPD single points in PySCF, in four functionals in SMD water, and in ωB97M-V also in C-PCM and a vacuum, 13 runs (3 to 25 atoms): 18 to 2,034 s each on 4 vCPUs (AMD EPYC)."]}